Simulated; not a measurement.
{"formula": "Rb3IO5", "space_group": "Cmcm", "property": "refractive index and optical absorption", "method": {"name": "r²SCAN by independent particles, moved to HSE06's gap, without excitons, local fields, phonons or spin–orbit coupling", "program": "dft", "known_error": "In our tests on 54 crystals with direct gaps over 1.2 eV, it missed the refractive index measured below the gap by 3% on average, while Abbe numbers were about a quarter too high, and absorption near the edge was often only half the measured."}, "notes": ["If p, d or f levels of I form a band edge, spin–orbit coupling mixes them, which can brighten a weak or forbidden transition, though not one that parity forbids, and can shrink the spread between polarisations.", "The onsets share the error of HSE06's gap. In our tests on 150 semiconductors to which it gave 1 to 4 eV, HSE06 missed the measured gap by 0.3 eV on average, and was up to about 1 eV too narrow in ionic ones.", "The remaining notes are on the crystal's structure and ground state.", "The gap in r²SCAN is typically 20 to 30% too narrow, by our tests."], "values": {"refractive_index_at_long_wavelengths": 1.68, "electronic_permittivity": 2.81, "refractive_index_at_589_nm": 1.7, "refractive_index_at_589_nm_by_polarisation": {"along a": 1.71, "along b": 1.68, "along c": 1.7}, "birefringence_at_long_wavelengths": 0.021, "birefringence_at_589_nm": 0.024, "abbe_number": 42, "onset_of_direct_absorption_at_1_per_μm_eV": 4.74, "onset_above_band_gap_eV": 0.84, "onset_of_direct_absorption_at_10_per_μm_eV": 5.49, "direct_absorption_at_589_nm_per_μm": 0, "efficiency_of_an_ideal_solar_cell_0.5_μm_thick_by_direct_absorption_percent": 0.0}, "structure": {"cell": {"a": 9.316, "b": 8.506, "c": 8.829}, "sites": [["Rb", "4c", 0, 0.1969, 0.25], ["Rb", "8e", 0.2679, 0, 0], ["I", "4c", 0, 0.7367, 0.25], ["O", "4c", 0, 0.5214, 0.25], ["O", "8f", 0, 0.164, 0.5661], ["O", "8g", 0.1999, 0.7407, 0.25]], "relaxed_in": "r²SCAN", "starting_structure": "a calculated one from the Materials Project"}, "ground_state": {"method": "r²SCAN", "program": "dft", "energy_above_hull_meV_per_atom": 0, "magnetic_order": "none"}, "notes_on_the_results": {"notes": ["Every transition is moved up by 1.20 eV, which makes the least direct gap 3.91 eV, as in HSE06. That is also its band gap.", "The transition across r²SCAN's least direct gap, at Γ, is forbidden or nearly so: its Kane energy 2|p|²/m is under 0.01 eV. The first transition at that point whose mean Kane energy is 1 eV or more lies 1.08 eV higher.", "Direct absorption that is under 1 per μm, but can still matter in a thick piece, begins at the least direct gap of 3.91 eV.", "Some polarisation reaches 1 per μm at 4.68 eV, and at 4.90 eV all of them do, a spread of 0.21 eV. By axis, it is first reached at 4.90 eV along a, 4.75 eV along b and 4.68 eV along c.", "Up to 11 eV, the mean ε₂, smoothed by 0.1 eV, has peaks of 1.3 at 6.0 eV, 1.7 at 6.9 eV, 1.0 at 7.5 eV and 4.1 at 9.9 eV.", "The remaining notes are on the crystal's structure and ground state.", "The crystal's relaxation began in space group Pnna with 36 atoms in the primitive cell, and ended within 0.03 Å of the higher symmetry of space group Cmcm."]}, "run_times": {"this_property": ["HSE06 single point (18 atoms, 32 k-points): 19 s on 16 vCPUs (AMD EPYC).", "r²SCAN single point with independent-particle optics (18 atoms, 60 k-points, 30-point k-mesh for the optics, 142 bands, k·p interpolation between the k-points): 65 s on 4 vCPUs (AMD EPYC).", "r²SCAN single point with independent-particle optics (18 atoms, 60 k-points, 1 k-point for the optics, 33 empty bands): 19 s on 4 vCPUs (AMD EPYC).", "Together these used 11 vCPU-minutes."]}}